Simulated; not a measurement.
{"fragment": "CH3NH", "formula": "CH4N", "face": "CoSi₂(111)", "about": "Part of a network of reactions for the thermal atomic layer deposition of CoSi2 on itself. The slab was cut from the crystal at rev-vdW-DF2's lattice (a = 5.349 Å), and is 10.7 Å thick, with its lowest 50% of atoms held and Si outermost. In rev-vdW-DF2 it had the lowest surface energy of 18 endings of 9 low-index faces that aren't polar, each in its smallest cell, at chemical potentials midway between those of the film's equilibria with its two neighbouring solids. In rev-vdW-DF2's tests of this slab with Cl, CO and an adatom, a finer k-mesh than the energies' moved an energy of adsorption by up to 0.02 eV (1.6%), a wider cell (where the site was the same) by 0.01 eV (1.2%), and more held layers by 0.09 eV (7.5%), where the percentages are of those energies' mean size.", "method": "Plane-wave PAW DFT. rev-vdW-DF2 made the structures and vibrations, from starts that learned potentials proposed, and r²SCAN+rVV10, optB88-vdW and RPBE are single points on those structures. optB88-vdW is close kin to rev-vdW-DF2, so their agreement shows little, and RPBE has no dispersion, so it binds large fragments too weakly. A star marks what is adsorbed. Each fragment is alone in its cell on a clean face, where a film that grows is crowded and rough. Energies are electronic, with no zero-point energy unless they say so. The slab is Co36Si72, with its lowest 54 atoms held, in a cell of 1.12 nm² by 27.5 Å, with a dipole correction. Its k-mesh is 2×2 shifted for structures and 3×3 shifted for energies, which are extrapolated from a Gaussian smearing of 0.2 eV. Each energy had a search for lower electronic states. rev-vdW-DF2's also tested for a magnet, and the other methods have spin only where it found one. Free molecules and solids were relaxed in rev-vdW-DF2 too, in cells and meshes of their own, and each method has one cutoff for them and the slab. Atoms count as bonded within 1.22 times the sum of their covalent radii plus 0.1 Å, and hollows of different stacking aren't told apart. Wavenumbers are with the slab held still, so by the reduced mass the stretch of a bond to one of its atoms is too low, by up to about half where that atom is much the lighter.", "search": "The learned potential PET-MAD relaxed 40 starts, which were made by docking it at random sites. It then tried 16 changes to the lowest. Another learned potential relaxed 96 more starts. DFT relaxed 2 of the proposed structures.", "known_errors": ["Against 9 binding energies of H, O and small molecules on Ru, Rh and Ir, derived from measurements, the mean absolute error was 0.33 eV (29% of the mean size) in rev-vdW-DF2, 0.49 (43%) in r²SCAN+rVV10, 0.33 (29%) in optB88-vdW and 0.29 (25%) in RPBE. In rev-vdW-DF2, all of them were too strong. RPBE's error is mostly that of NH₃ and two alkanes, which it binds too weakly or not at all. In rev-vdW-DF2, 7 differences between them of over 0.2 eV (0.61 on average) were 25% off, and 100% had the right sign. So rev-vdW-DF2 missed our pass mark (0.2 eV and 25%, with differences under 50% off and 85% right in sign). Trends between faces are barely tested. No measured case had a halogen, a precursor or a large ligand, or was on Mo or a compound.", "A random 75 early fragments were searched again, about three times as hard and from another seed. In rev-vdW-DF2 that found a state over 0.1 eV lower (3% of a mean formation energy) in 6 of them, by at most 0.8 eV. The larger ones among them had had about 50 to 65 starts on PET-MAD, where later ones have 112."], "first_starts_that_became_something_else_on_PET-MAD": {"CH2NH* + H*": 1}, "formation_energy_eV": {"reaction": "CH4(g) + NH3(g) → CH3NH* + 1.5 H2(g)", "rev-vdW-DF2": -0.02, "r²SCAN+rVV10": -0.11, "optB88-vdW": -0.03, "RPBE": 0.76, "range": "0.87 eV, 378% of their mean size (0.09 eV without RPBE)", "signs": "differ, but only by RPBE's"}, "in_rev-vdW-DF2": {"bonded": "N to 1 Co and 1 Si", "bonds_to_the_slab_Å": {"N5–Si(s)": [1.8], "N5–Co(s)": [2.09]}, "own_bonds_Å": {"C1–H2": 1.1, "C1–H3": 1.1, "C1–H4": 1.1, "C1–N5": 1.47, "N5–H6": 1.03}, "bader_charge_e": -0.61, "bader_charges_e": {"C1": 0.32, "H2": 0.02, "H3": 0.02, "H4": 0.03, "N5": -1.37, "H6": 0.37}, "work_function_eV": {"clean": 5.15, "with_it": 4.53}, "d_band_centre_of_the_bonded_atoms_when_clean_eV": -1.26, "largest_move_of_a_slab_atom_Å": 0.19, "wavenumbers_cm-1": "113 148 217 280 339 523 794 1029 1055 1103 1341 1400 1431 1446 2931 2996 3020 3336", "structure_Å": "C1 0.00 0.00 2.40; H2 -0.20 0.74 3.20; H3 -0.08 -1.01 2.82; H4 1.02 0.15 2.03; N5 -0.96 0.17 1.30; H6 -1.92 0.09 1.64; Co(s) -0.82 -0.91 -0.49; Si(s) -0.82 1.42 0.02"}, "run_times": ["a search for a fragment's poses with the learned potential PET-MAD (114 atoms): 260 s on 16 vCPUs (AMD EPYC).", "relaxations with a learned potential, and not DFT (114 atoms): 14 s on one shared H100.", "rev-vdW-DF2 relaxation of a slab, 3 runs (108 to 114 atoms): 32 to 536 s each on 16 vCPUs (AMD EPYC, Intel Xeon).", "rev-vdW-DF2 single point on a slab, with a search for lower electronic states, 3 runs (108 to 114 atoms): 19 to 443 s each on 16 vCPUs (AMD EPYC).", "r²SCAN+rVV10 single point on a slab, with a search for lower electronic states, 2 runs (108 to 114 atoms): 115 to 229 s each on 16 vCPUs (AMD EPYC).", "optB88-vdW single point on a slab, with a search for lower electronic states, 2 runs (108 to 114 atoms): 45 to 78 s each on 16 vCPUs (AMD EPYC).", "RPBE single point on a slab, with a search for lower electronic states, 2 runs (108 to 114 atoms): 34 to 60 s each on 16 vCPUs (AMD EPYC).", "rev-vdW-DF2 force constants of an adsorbate by finite differences in the DFT code (114 atoms): 740 s on 16 vCPUs (AMD EPYC)."]}